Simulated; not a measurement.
{"material": "SrPtAs", "space_group": "P6_3/mmc (194)", "method": "Plane-wave PAW DFT in our DFT code, on a perfect, fully ordered crystal, which may really be disordered, or stable only at another pressure or temperature. The main method, r²SCAN, relaxed it at 0 K within its space group, and searched its primitive cell for a lower electronic or magnetic state. Its Fermi surface is in r²SCAN, PBEsol, LAK (the meta-GGA of Lebeda, Aschebrock and Kümmel), HSE06 and r²SCAN with spin–orbit coupling, all from that structure and any moments, with no further search. Spin–orbit coupling is left out unless it's named. The interpolated bands were cut into sheets at a row of energies, for a thermal mean at 295 K, and Chambers's formula was summed over the electrons' semiclassical orbits on them, without magnetic breakdown. Except in any section on phonons, the scattering isn't calculated. Every state is assumed to have either the same mean free path λ or the same relaxation time, whose size then cancels from the weak-field Hall coefficient. The Hall tensors for assumed scattering in r²SCAN, PBEsol, LAK, HSE06 and r²SCAN with spin–orbit coupling, at 295 and 0 K, and any bands' parts of them, come instead from further runs, in which our own code summed the weak-field limit of Chambers's formula over the sheets' triangles, with no orbits. Those sheets were cut at the usual accuracy.", "definitions": "The Hall tensor R is that of E = (R B) × J, and is negative for electrons. Its mean is a third of its trace. The Hall density is 1/|eR|, from that mean, and counts the carriers only for a single round pocket. ρλ is the resistivity times an equal path, and its mean is that of the mean conductivity. The Hall mobility is the size of the mean R over the mean resistivity, so in an anisotropic metal it mixes directions. It's left out where the anisotropy is extreme, or puts it above the mobility for every choice of axes. The ballistic conductance is per area of the named plane. x lies along a, y in the plane of a and b, and z at right angles to both.", "tests": "Our tests, as shares of a Hall tensor's largest component (or of 0.5e-10 m³/C, if that is more), for assumed scattering: in the main method, finer meshes and sheets moved about 4,000 metals' tensors at 0 K by a median 0.3%, about one in 100 by over 10%, and the worst by 56%. Our own sum over the triangles stands in for the orbits where the usual sheets failed, where ρλ differs over tenfold between directions, or where the tensors at 0 and 295 K lie very far apart. In PBEsol, VASP with BoltzTraP2 repeated 131 cells of up to 8 atoms within a median 2.5% for equal paths and 5% for equal times, though a tenth were over about 20% off, and the worst 73%. The finer settings moved the mean transverse magnetoresistance at 100 T nm by a median 0.3% of itself and up to 20%, where it's over 0.001%. HSE06's k-mesh is twice as coarse as the others', and neither it nor the phonons' meshes were tested.", "lab_check": "Our Hall coefficients missed their lab check, which was fixed beforehand for equal paths. In 15 nonmagnetic compounds at room temperature, two of them silicides and none an aluminide, the main method's differed from the measured ones by a median 59%, with one sign wrong, and 5 of 14 elements' signs were wrong too. For equal times the compounds' differed by 57%, with no sign wrong. With the phonons' own scattering they differed by 39%, with no sign wrong, in the 14 that gave a value. Most of the measurements are of films or were read off figures, and three doubtful ones were left out. Other studies of three of our worst misses, which we looked for only afterwards, differ from those used by up to tenfold and lie nearer to ours, so these figures may overstate our errors up to twofold.", "doubts": ["Some of these results are doubtful; see the notes after them."], "with_the_phonons'_scattering": "Its phonons weren't calculated, so its stability is unchecked too.", "Hall_coefficient_at_295_K_for_assumed_scattering_1e-10_m3_C": {"r²SCAN": {"equal_mean_free_paths": {"field along a": 5.25, "field along c": 4.96, "mean": 5.15}, "equal_relaxation_times": {"field along a": 2.65, "field along c": 5.24, "mean": 3.51}}, "PBEsol": {"equal_mean_free_paths": {"field along a": 4.68, "field along c": 4.86, "mean": 4.74}, "equal_relaxation_times": {"field along a": 2.48, "field along c": 5.17, "mean": 3.38}}, "LAK": {"equal_mean_free_paths": {"field along a": 5.57, "field along c": 5.1, "mean": 5.41}, "equal_relaxation_times": {"field along a": 2.79, "field along c": 5.3, "mean": 3.63}}, "HSE06": {"equal_mean_free_paths": {"field along a": 5.88, "field along c": 5.1, "mean": 5.62}, "equal_relaxation_times": {"field along a": 2.67, "field along c": 5.07, "mean": 3.47}}, "r²SCAN with spin–orbit coupling": {"equal_mean_free_paths": {"field along a": 8.37, "field along c": 4.87, "mean": 7.21}, "equal_relaxation_times": {"field along a": 3.06, "field along c": 5.33, "mean": 3.81}}}, "its_mean_for_equal_paths": {"sign": "All 5 methods with a value have it positive, though they share that assumption.", "range_across_methods_1e-10_m3_C": 2.47, "as_percent_of_their_mean_size": 44.0}, "from_that_mean": {"r²SCAN": {"sign": "as of holes", "Hall_density_1e22_per_cm3": 1.21, "Hall_density_per_atom": 0.287, "Hall_mobility_for_each_nm_of_path_cm2_V_s": 3.4}, "PBEsol": {"sign": "as of holes", "Hall_density_1e22_per_cm3": 1.32, "Hall_density_per_atom": 0.312, "Hall_mobility_for_each_nm_of_path_cm2_V_s": 3.19}, "LAK": {"sign": "as of holes", "Hall_density_1e22_per_cm3": 1.15, "Hall_density_per_atom": 0.273, "Hall_mobility_for_each_nm_of_path_cm2_V_s": 3.54}, "HSE06": {"sign": "as of holes", "Hall_density_1e22_per_cm3": 1.11, "Hall_density_per_atom": 0.263, "Hall_mobility_for_each_nm_of_path_cm2_V_s": 3.61}, "r²SCAN with spin–orbit coupling": {"sign": "as of holes", "Hall_density_1e22_per_cm3": 0.866, "Hall_density_per_atom": 0.205, "Hall_mobility_for_each_nm_of_path_cm2_V_s": 4.61}}, "by_band_in_r²SCAN_for_equal_paths": {"about": "The bands near the Fermi level, upwards in energy, but for those with next to no part. Two that a screw axis sticks together on a face of the zone count as one.", "bands": [{"percent_of_the_conductivity": 23.3, "part_of_the_mean_Hall_coefficient_1e-10_m3_C": 0.576}, {"percent_of_the_conductivity": 76.7, "part_of_the_mean_Hall_coefficient_1e-10_m3_C": 4.58}]}, "magnetoresistance": {"about": "The rise of the resistivity in a field, in % and to no finer than 0.001, for equal paths. It depends only on the field times the path. A mean is over fields and currents along x, y and z. These values have no lab check.", "transverse_mean": {"r²SCAN": {"100 T nm": 0.33, "1000 T nm": 13.0}, "PBEsol": {"100 T nm": 0.34, "1000 T nm": 13.0}, "LAK": {"100 T nm": 0.33, "1000 T nm": 13.0}, "HSE06": {"100 T nm": 0.4, "1000 T nm": 17.0}, "r²SCAN with spin–orbit coupling": {"100 T nm": 0.6, "1000 T nm": 34.0}}, "longitudinal_mean": {"r²SCAN": {"100 T nm": 0.11, "1000 T nm": 2.4}, "PBEsol": {"100 T nm": 0.12, "1000 T nm": 2.7}, "LAK": {"100 T nm": 0.11, "1000 T nm": 2.3}, "HSE06": {"100 T nm": 0.13, "1000 T nm": 2.5}, "r²SCAN with spin–orbit coupling": {"100 T nm": 0.15, "1000 T nm": 2.9}}, "in_r²SCAN_at_100_T_nm": {"field along x": {"current along x": 0.052, "current along y": 0.12, "current along z": 0.59}, "field along y": {"current along x": 0.12, "current along y": 0.052, "current along z": 0.59}, "field along z": {"current along x": 0.29, "current along y": 0.29, "current along z": 0.23}}}, "Fermi_surface": {"r²SCAN": {"rho_lambda_1e-16_ohm_m2": {"along a": 10.7, "along c": 86.0, "mean": 15.1}, "mean_speed_1e5_m_s": 7.08, "ballistic_conductance_1e15_S_m2": {"(0001)": 0.158, "(10-10)": 0.597, "(11-20)": 0.619, "(10-11)": 0.558}}, "PBEsol": {"rho_lambda_1e-16_ohm_m2": {"along a": 10.6, "along c": 72.3, "mean": 14.9}, "mean_speed_1e5_m_s": 6.54, "ballistic_conductance_1e15_S_m2": {"(0001)": 0.177, "(10-10)": 0.603, "(11-20)": 0.627, "(10-11)": 0.566}}, "LAK": {"rho_lambda_1e-16_ohm_m2": {"along a": 10.8, "along c": 95.7, "mean": 15.3}, "mean_speed_1e5_m_s": 7.24, "ballistic_conductance_1e15_S_m2": {"(0001)": 0.15, "(10-10)": 0.594, "(11-20)": 0.615, "(10-11)": 0.554}}, "HSE06": {"rho_lambda_1e-16_ohm_m2": {"along a": 11.0, "along c": 86.3, "mean": 15.5}, "mean_speed_1e5_m_s": 8.3, "ballistic_conductance_1e15_S_m2": {"(0001)": 0.151, "(10-10)": 0.58, "(11-20)": 0.602, "(10-11)": 0.543}}, "r²SCAN with spin–orbit coupling": {"rho_lambda_1e-16_ohm_m2": {"along a": 10.7, "along c": 178.0, "mean": 15.6}, "mean_speed_1e5_m_s": 7.05, "ballistic_conductance_1e15_S_m2": {"(0001)": 0.0918, "(10-10)": 0.592, "(11-20)": 0.607, "(10-11)": 0.551}}}, "at_0_K": {"Hall_coefficient_1e-10_m3_C": {"r²SCAN": {"equal_mean_free_paths": {"field along a": 5.44, "field along c": 4.72, "mean": 5.2}, "equal_relaxation_times": {"field along a": 2.76, "field along c": 5.24, "mean": 3.59}}}, "largest_change_of_a_component_with_finer_meshes_and_sheets_in_r²SCAN": {"equal_mean_free_paths": {"1e-10_m3_C": 0.009, "percent_of_the_largest_component": 0.2}, "equal_relaxation_times": {"1e-10_m3_C": 0.008, "percent_of_the_largest_component": 0.2}}}, "copper_calculated_likewise": {"Hall_coefficient_at_295_K_1e-10_m3_C": {"with_the_phonons'_scattering": {"r²SCAN": -0.399, "PBEsol": -0.389, "RPBE": -0.477}, "equal_mean_free_paths": {"r²SCAN": -0.357, "PBEsol": -0.358, "LAK": -0.35, "HSE06": -0.375}, "equal_relaxation_times": {"r²SCAN": -0.452, "PBEsol": -0.453, "LAK": -0.444, "HSE06": -0.472}}, "transverse_magnetoresistance_at_100_T_nm_percent": {"r²SCAN": 0.027, "PBEsol": 0.027, "LAK": 0.027, "HSE06": 0.028}}, "structure_in_r²SCAN": {"conventional_cell": {"lengths_A": [4.2618, 4.2618, 9.0336], "angles_deg": [90.0, 90.0, 120.0]}, "primitive_vectors_A": [[4.2618, 0.0, 0.0], [-2.1309, 3.6908, 0.0], [0.0, 0.0, 9.0336]], "fractional_sites": [["Sr", 0.0, 0.0, 0.0], ["Sr", 0.0, 0.0, 0.5], ["Pt", 0.3333, 0.6667, 0.25], ["Pt", 0.6667, 0.3333, 0.75], ["As", 0.3333, 0.6667, 0.75], ["As", 0.6667, 0.3333, 0.25]]}, "notes_on_the_results": {"doubts": ["In HSE06 the program warned of a possible lower state, with a gap or unpaired spins, though true metals can get that warning too. None was searched for.", "In r²SCAN its ρλ differs 8-fold between directions, so a polycrystal's Hall coefficient can lie far from this mean."]}, "run_times": ["r²SCAN relaxation of the crystal, with a search for lower electronic states, in our DFT code (6 atoms): 62 s on 32 vCPUs (AMD EPYC).", "r²SCAN Fermi sheets at 295 K, with their orbits in a magnetic field, in our DFT code (6 atoms): 35 s on 16 vCPUs (Intel Xeon).", "r²SCAN Fermi sheets at 0 K, with their orbits in a magnetic field, in our DFT code, 2 runs (6 atoms): 10 to 30 s each on 16 vCPUs (AMD EPYC, Intel Xeon).", "PBEsol Fermi sheets at 295 K, with their orbits in a magnetic field, in our DFT code (6 atoms): 18 s on 16 vCPUs (AMD EPYC 9R45).", "LAK Fermi sheets at 295 K, with their orbits in a magnetic field, in our DFT code (6 atoms): 22 s on 16 vCPUs (AMD EPYC).", "HSE06 Fermi sheets at 295 K, with their orbits in a magnetic field, in our DFT code (6 atoms): 38 s on 16 vCPUs (AMD EPYC).", "r²SCAN with spin–orbit coupling Fermi sheets at 295 K, with their orbits in a magnetic field, in our DFT code (6 atoms): 272 s on 16 vCPUs (Intel Xeon).", "r²SCAN Fermi sheets at 295 K, for the sum over their triangles, in our DFT code (6 atoms): 81 s on 16 vCPUs (Intel Xeon).", "PBEsol Fermi sheets at 295 K, for the sum over their triangles, in our DFT code (6 atoms): 62 s on 16 vCPUs (Intel Xeon).", "LAK Fermi sheets at 295 K, for the sum over their triangles, in our DFT code (6 atoms): 112 s on 16 vCPUs (Intel Xeon).", "HSE06 Fermi sheets at 295 K, for the sum over their triangles, in our DFT code (6 atoms): 70 s on 16 vCPUs (AMD EPYC).", "r²SCAN with spin–orbit coupling Fermi sheets at 295 K, for the sum over their triangles, in our DFT code (6 atoms): 107 s on 16 vCPUs (AMD EPYC).", "r²SCAN Fermi sheets at 0 K, for the sum over their triangles, in our DFT code (6 atoms): 64 s on 16 vCPUs (Intel Xeon)."]}